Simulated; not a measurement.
{"fragment": "Al(CH3)2", "formula": "AlC2H6", "covered_by": "(Cp)*, 6 in the cell, or 3.7 a nm²", "abbreviations": {"Cp": "cyclopentadienyl, C5H5"}, "face": "NiAl(110)", "about": "Part of a network of reactions for the thermal atomic layer deposition of NiAl on itself. The slab was cut from the crystal at rev-vdW-DF2's lattice (a = 2.881 Å), and is 6.2 Å thick, with its lowest 50% of atoms held and Al and Ni outermost. In rev-vdW-DF2 it had the lowest surface energy of 8 endings of 5 low-index faces that aren't polar, each in its smallest cell, at chemical potentials midway between those of the film's equilibria with its two neighbouring solids. In rev-vdW-DF2's tests of this slab with Cl, CO and an adatom, a finer k-mesh than the energies' moved an energy of adsorption by up to 0.02 eV (1.2%), a wider cell (where the site was the same) by 0.01 eV (1.1%), and more held layers by 0.04 eV (2.9%), where the percentages are of those energies' mean size.", "method": "Plane-wave PAW DFT in our DFT code. rev-vdW-DF2 made the structures and vibrations, from starts that learned potentials proposed, and r²SCAN+rVV10, optB88-vdW and RPBE are single points on those structures. optB88-vdW is close kin to rev-vdW-DF2, so their agreement shows little. RPBE has no dispersion, so it binds large fragments too weakly, to the slab and to each other. A star marks what is adsorbed. Energies are electronic, with no zero-point energy unless they say so. PET-MAD ran with D3 dispersion. The slab is Al56Ni56, with its lowest 56 atoms held, in a cell of 1.64 nm² by 25 Å, with a dipole correction. Its k-mesh is 2×2 shifted for structures and 3×3 for energies, which are extrapolated from a Gaussian smearing of 0.2 eV. Each energy had a search for lower electronic states. rev-vdW-DF2's also tested for a magnet, and the other methods have spin only where it found one. In a bond or a structure the slab's atoms are marked (s) and the layer's (l), and z is from the slab's highest atom under the layer alone. Atoms count as bonded within 1.22 times the sum of their covalent radii plus 0.1 Å, and hollows of different stacking aren't told apart. Wavenumbers are with the slab held still, so by the reduced mass the stretch of a bond to one of its atoms is too low, by up to about half where that atom is much the lighter. The layer is held still too, so the stretch of a heavy atom's bond to one of its light atoms can be several times too low. The layer's copies are spectators, and whatever the equation names is added to them. Every structure has that same count, which stay whole on the slab but are arranged anew, and its energy is taken against the layer alone, as its own search arranged it, which needn't be the lowest way. What is added can squeeze the spectators into the rest of a small cell, which can cost more than on a wide face at this coverage. Only a metal atom that is added, bare or in a complex, may bond to spectators, and not if one of its ligands is their like. Any other bond to one counts as another species, and so as another step. Whether such a layer would form, or last at a process's temperature, isn't tested here.", "the_layer_alone_in_rev-vdW-DF2": {"copies_by_their_bonds": {"C to 1 Al (×2); C to 1 Ni": 3, "C to 1 Al; C to 1 Ni": 2, "C to 1 Al (×2); C to 1 Al and 1 Ni": 1}}, "known_errors": ["Against 9 binding energies of H, O and small molecules on Ru, Rh and Ir, derived from measurements, the mean absolute error was 0.33 eV (29% of the mean size) in rev-vdW-DF2, 0.49 (43%) in r²SCAN+rVV10, 0.33 (29%) in optB88-vdW and 0.29 (25%) in RPBE. In rev-vdW-DF2, all of them were too strong. RPBE's error is mostly that of NH₃ and two alkanes, which it binds too weakly or not at all. In rev-vdW-DF2, 7 differences between them of over 0.2 eV (0.61 on average) were 25% off, and 100% had the right sign. So rev-vdW-DF2 missed our pass mark (0.2 eV and 25%, with differences under 50% off and 85% right in sign). Trends between faces are barely tested. No measured case had a halogen, a precursor or a large ligand, or was on Mo or a compound.", "In all 26 whole reactions that were checked against tabulated enthalpies (of metal halides, carbonyls and RuO₄), all four methods put the way from the gaseous precursor to the film too far uphill, by a mean 1.6 to 1.9 eV a molecule (47% to 57% of the mean size). Their spread doesn't show this error, and how it's shared among the steps is unknown.", "That check is of clean faces. Among spectators only two values were checked, water's binding among O on Ru and CO's barrier to burning among O on Rh (with 0.44 of a layer, against the measured 0.5), and the mean absolute error was 0.18 eV (20% of the mean size) in rev-vdW-DF2, 0.33 (37%) in r²SCAN+rVV10, 0.18 (21%) in optB88-vdW and 0.27 (30%) in RPBE. These are too few for a pass.", "A lower arrangement may exist. A fragment that is no step's reactant has seldom had such a start.", "Of 161 random states and tops on covered faces, a search twice as long from another seed found one lower by over 0.1 eV for 29 (18%), by 1.12 eV at most, and only a higher one for 25. It found one for 1 of the 2 that had none.", "In 14 random cases with no spin in the narrower cells, VASP's r²SCAN+rVV10 gave the saddles' heights over their two ends within 0.008 eV of this program's on average (1.0% of their mean size), and 0.04 eV at worst."], "search": "The learned potential PET-MAD relaxed 70 starts, and then 32 changes to the lowest. Some were set aside, as a spectator rose out of contact with the slab (44 starts); a spectator broke up (1 start). Another learned potential relaxed the lowest again. DFT relaxed 4 of the proposed structures.", "reaction": "Al(solid) + 2 CH4(g) → Al(CH3)2* + H2(g)", "its_energy_eV": {"covered": {"rev-vdW-DF2": 0.91, "r²SCAN+rVV10": 1.0, "optB88-vdW": 0.64, "RPBE": 1.85, "range": "1.21 eV, 110% of their mean size (0.36 eV without RPBE)", "signs": "agree"}, "clean": {"rev-vdW-DF2": 0.21, "r²SCAN+rVV10": 0.18, "optB88-vdW": 0.07, "RPBE": 0.82}}, "rise_from_the_clean_face_eV": {"rev-vdW-DF2": 0.7, "r²SCAN+rVV10": 0.82, "optB88-vdW": 0.57, "RPBE": 1.03, "range": "0.46 eV, 59% of their mean size (0.25 eV without RPBE)", "signs": "agree"}, "in_rev-vdW-DF2": {"bonded": "Al to 1 Al and 1 Ni", "bonded_on_the_clean_face": "Al to 2 Al and 2 Ni", "bonds_to_the_slab_Å": {"Al1–Ni(s)": [2.39], "Al1–Al(s)": [3.01]}, "own_bonds_Å": {"Al1–C2": 2.0, "C2–H3": 1.1, "C2–H4": 1.11, "C2–H5": 1.1, "Al1–C6": 1.98, "C6–H7": 1.1, "C6–H8": 1.1, "C6–H9": 1.1}, "bader_charge_e": 0.53, "bader_charges_e": {"Al1": 2.0, "C2": -0.69, "H3": -0.04, "H4": -0.01, "H5": -0.01, "C6": -0.7, "H7": -0.02, "H8": -0.02, "H9": 0.01}, "work_function_eV": {"the_layer_alone": 3.99, "with_it": 4.17}, "wavenumbers_cm-1": "68 87 124 138 163 174 180 220 253 536 557 572 617 624 698 1156 1174 1383 1391 1400 1403 2904 2918 2964 2980 3021 3041", "to_the_nearest_spectators_Å": ["H3–H(l) 1.90", "H7–H(l) 2.15", "H9–C(l) 2.47"], "structure_Å": "Al1 0.00 0.00 2.16; C2 1.67 -0.57 3.12; H3 2.63 -0.66 2.61; H4 1.43 -1.58 3.52; H5 1.81 0.09 3.99; C6 -1.38 -0.13 3.58; H7 -1.86 -1.12 3.57; H8 -0.86 -0.06 4.55; H9 -2.19 0.61 3.56; Al(s) 1.86 -0.61 -0.13; Ni(s) -0.44 0.25 -0.17; H(l) 4.16 -1.20 1.61; H(l) -2.65 -2.68 2.31; C(l) -4.47 1.12 2.77"}, "notes": ["Some of the clean face's values are from a cell of another width."], "doubts": ["Some of these results are doubtful; see the notes after them."], "notes_on_the_results": {"doubts": ["In rev-vdW-DF2 1 of 4 starts of Al(CH3)2* didn't stay as they were. The lowest of those bonded to a spectator, or changed or pushed off one, 0.49 eV below the given state, which may be short-lived."]}, "run_times": ["a search for a fragment's layers with the learned potential PET-MAD (212 atoms): 7,617 s on 16 vCPUs (AMD EPYC).", "anneals by molecular dynamics, and relaxations with a learned potential, and not DFT (172 atoms): 111 s on one shared H100.", "relaxations with a learned potential, and not DFT, 2 runs (172 to 181 atoms): 2 to 3 s each on one shared H100.", "rev-vdW-DF2 relaxation of a slab in our DFT code, 8 runs (172 to 181 atoms): 369 to 1,680 s each on 16 vCPUs (AMD EPYC, Intel Xeon).", "rev-vdW-DF2 single point on a slab in our DFT code, with a search for lower electronic states, 4 runs (172 to 181 atoms): 143 to 881 s each on 16 vCPUs (AMD EPYC, Intel Xeon).", "a search for a fragment's poses with the learned potential PET-MAD (121 atoms): 874 s on 16 vCPUs (Intel Xeon).", "a search for a fragment's poses among spectators with the learned potential PET-MAD (181 atoms): 1,283 s on 16 vCPUs (Intel Xeon).", "r²SCAN+rVV10 single point on a slab in our DFT code, with a search for lower electronic states, 2 runs (172 to 181 atoms): 277 to 409 s each on 16 vCPUs (AMD EPYC, Intel Xeon).", "optB88-vdW single point on a slab in our DFT code, with a search for lower electronic states, 2 runs (172 to 181 atoms): 86 to 95 s each on 16 vCPUs (AMD EPYC).", "RPBE single point on a slab in our DFT code, with a search for lower electronic states, 2 runs (172 to 181 atoms): 61 to 63 s each on 16 vCPUs (AMD EPYC, Intel Xeon).", "rev-vdW-DF2 force constants of an adsorbate by finite differences in our DFT code, 2 runs (181 atoms): 800 to 879 s each on 16 vCPUs (AMD EPYC)."]}